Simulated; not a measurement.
{"formula": "V3MnFe2", "space_group": "P4/mmm", "property": "magnetocrystalline anisotropy and orbital moments", "method": {"name": "r²SCAN with spin–orbit coupling, in the projected form, by second variation, summed by tetrahedra", "program": "dft", "known_error": "On 20 ferromagnetic metals in our tests, given their measured structures and orders, it had the measured easy direction for 16 and the anisotropy constant within a factor of two for 10, but another order can reverse its sign. r²SCAN has no unique form for spins that can tilt. On 60 random magnets with small cells, in the DFT code but with smearing, older PAW data and coarser k-meshes, the spin–orbit part in its multicollinear form, which we trust less, differed from the projected form's by a median of 21%, and had the other sign for 6. In the projected form, second variation came within 10% of self-consistent runs for 56 of the 58 of those that had both."}, "notes": ["In the calculated order, spins are opposed in all of the Fe–V2 pairs at 2.55 Å and in all of the Fe–V1 pairs at 2.58 Å. An element's sites are numbered as they come in the structure. The real crystal's pattern can be another.", "The anisotropy field is 2K/M, the magnetic hardness is √(K/μ₀M²), and the bound on the energy product is for a coercivity as large as that field.", "The anisotropy is for 0 K, and includes the dipolar energy. We haven't tested the orbital moments against measurements.", "The remaining notes are on the crystal's structure and ground state.", "r²SCAN puts the magnetic metals Cr, Fe and Co too low in energy beside many of their compounds, so one that has been made can seem unstable, most of all where that element is among its competing phases.", "r²SCAN can give a metal moments that are too large, or that the real one lacks, and can choose the wrong order.", "r²SCAN's large moments on V made several metals' volumes over 5% too large in our tests."], "values": {"anisotropy_constant_MJ_per_m3": 0.079, "anisotropy_energy_meV_per_magnetic_atom": 0.0065, "easy_axis": "c", "direction_is_clear_of_the_k_point_error": true, "anisotropy_field_T": 0.71, "magnetic_hardness_parameter": 1.12, "bound_on_the_energy_product_kJ_per_m3": 16, "spin_magnetisation_T": 0.28, "orbital_moments_μB": {"spins along c": {"V1": -0.031, "V2": -0.027, "Mn": 0.011, "Fe": 0.043}, "spins along a": {"V1": -0.03, "V2": -0.027, "Mn": 0.011, "Fe": 0.043}}}, "structure": {"cell": {"a": 2.969, "c": 8.936}, "sites": [["V", "1a", 0, 0, 0], ["V", "2g", 0, 0, 0.3297], ["Mn", "1d", 0.5, 0.5, 0.5], ["Fe", "2h", 0.5, 0.5, 0.167]], "relaxed_in": "r²SCAN", "starting_structure": "a calculated one from the Alexandria database"}, "ground_state": {"method": "r²SCAN", "program": "dft", "energy_above_hull_meV_per_atom": 29, "magnetic_order": "ferrimagnetic"}, "notes_on_the_results": {"notes": ["Spin–orbit coupling is added to the collinear state by second variation. In r²SCAN the spin moments within atomic spheres are V1 −1.61, V2 −1.77, Mn 2.99, Fe 2.65 μB. The magnetic atoms are taken to be those of V1, V2, Mn and Fe.", "The easy axis is c. Spins at right angles to it, along a, cost 0.0065 meV per magnetic atom more, so K = 0.079 MJ/m³, to within about 0.017 from the k-points and how they are summed.", "In meV per magnetic atom, the energy along a less that along c is made of +0.0067 from spin–orbit coupling in second variation with smearing, +0.0010 from removing the smearing and −0.0013 from the dipolar fields between the atoms (without a sample's shape). Half the change in each element's spin–orbit energy is V +0.0013, Mn −0.0052, Fe +0.0105. That splits what two elements cause together equally between them, and would add up to the first part if second order were exact.", "Orbital moments are means over a site's atoms, projected on orthogonalised (Löwdin) atomic orbitals, in second variation, and positive where parallel to the atom's spin.", "The dipolar part is summed over the spin density of the run without spin–orbit coupling. It leaves out each atom's field on itself, taking an atom to be all the points that lie nearest to it. With touching spheres as the atoms, it would be −0.0014 meV per magnetic atom, in place of −0.0013.", "In its projected form, r²SCAN sees the spin density only along the direction that is being tested, so a tilt of the spins away from that direction has no exchange field.", "The finest k-mesh has 3,888 points. The directions' energies are summed on it by tetrahedra, which have no smearing but converge more slowly with the k-mesh. The density, the spin and orbital moments and the elements' shares have a Gaussian smearing of 0.1 eV. The PAW data and the cutoff, of 561 eV, are the defaults of the DFT code."]}, "run_times": {"this_property": ["r²SCAN single point (6 atoms, 486 k-points, spin-polarised): 9 s on 4 vCPUs (Intel Xeon).", "NumPy and SciPy, dipolar sum over the spin density: 2 s on 4 vCPUs (Intel Xeon).", "r²SCAN single point with force-theorem magnetic anisotropy, continued from the converged state (6 atoms, 486 k-points, 3,888-point k-mesh for the non-self-consistent bands, spin-polarised): 94 s on 4 vCPUs (Intel Xeon).", "Together these used 7.0 vCPU-minutes."]}}